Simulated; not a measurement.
{"formula": "FeCoB", "space_group": "Fmmm", "property": "orbital make-up of the electronic states", "method": {"name": "r²SCAN, with Löwdin's projections of the states", "program": "our DFT code", "known_error": "In our tests on 61 crystals, our DFT code and VASP agreed within 0.05 eV on a centre and 1 point on a share nine times in ten, but another choice of orbitals often changes a share by 10 to 60% of itself, and typically moves a centre by 0.1 eV, or by 0.3 for an early metal's d and 0.7 for a metal's p."}, "notes": ["Our DFT code projects the states on free atoms' orbitals, made orthogonal by Löwdin's method, and our own script averages over energy, so counts and shares are approximate.", "A shell's centre is the mean energy of the middle 80% of its filled states, over all its element's atoms, and its marks are the means around their 10% and 90% points. Its count includes its share of the bonds, so a formally empty shell has one too.", "Energies are from the Fermi level, and states are counted down to −12 eV, or −17 for B 2p. A shell may have gaps between its marks, so its centre is a mean and needn't be a level. Weight in a distant band can pull a mark far out, and the centre too.", "Densities of states are of both spins, and are converged to about 5%, except beside narrow peaks and in dips. Those at the Fermi level are averaged over about 0.1 eV, so beside a steep edge they take in its tail.", "The rest of the states lies in shells that aren't named, such as most elements' outer s, or in no orbital, as between the atoms. Most metals' empty p shells aren't projected on, so their neighbours' counts and shares take in part of that weight.", "The remaining notes are on the crystal's structure and ground state.", "r²SCAN puts the magnetic metals Cr, Fe and Co too low in energy beside many of their compounds, so one that has been made can seem unstable, most of all where that element is among its competing phases.", "r²SCAN can give a metal moments that are too large, or that the real one lacks, and can choose the wrong order."], "structure": {"cell": {"a": 4.163, "b": 7.084, "c": 7.185}, "sites": [["Fe", "8h", 0, 0.1645, 0], ["Co", "8i", 0, 0, 0.3334], ["B", "8f", 0.25, 0.25, 0.25]], "relaxed_in": "r²SCAN", "starting_structure": "a calculated one from the Materials Project"}, "values": {"filled_shells": {"Fe 3d": {"electrons_per_atom": 6.7, "centre_eV": -2.96, "lower_mark_eV": -5.5, "upper_mark_eV": -0.9}, "Co 3d": {"electrons_per_atom": 7.8, "centre_eV": -2.83, "lower_mark_eV": -5.2, "upper_mark_eV": -0.8}, "B 2p": {"electrons_per_atom": 2.8, "centre_eV": -5.32, "lower_mark_eV": -9.1, "upper_mark_eV": -2.1}}, "states_at_the_fermi_level_per_eV_per_atom": 0.51, "mean_states_per_eV_per_atom_in_ranges_from_the_fermi_level": {"−1.5 to 0 eV": 0.7, "−0.3 to 0 eV": 0.55, "0 to 0.3 eV": 0.49, "0 to 1.5 eV": 0.71}, "shares_at_the_fermi_level_percent": {"Co 3d": 53, "Fe 3d": 35, "B 2p": 7, "the rest": 5}, "states_at_the_fermi_level_per_eV_per_atom_of_its_element": {"Fe 3d": 0.53, "Co 3d": 0.81, "B 2p": 0.11}}, "ground_state": {"method": "r²SCAN", "program": "our DFT code", "energy_above_hull_meV_per_atom": 45, "magnetic_order": "ferromagnetic"}, "notes_on_the_results": {"notes": ["Within 1.5 eV of the Fermi level the density of states, per eV and atom and averaged over about 0.1 eV, is highest (0.98) at the lower end of that range. Within 1.5 eV of the Fermi level it is lowest (0.48) at +0.20 eV."]}, "run_times": {"this_property": ["Our DFT code, r²SCAN single point with density of states (6 atoms, 11×11×11 k-mesh, 20×20×20 k-mesh for the density of states, spin-polarised): 53 s on 16 vCPUs (Intel Xeon)."]}}